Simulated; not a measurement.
{"formula": "Mn4Pt15Zn", "space_group": "P4/mmm", "property": "orbital make-up of the electronic states", "method": {"name": "r²SCAN, with Löwdin's projections of the states", "program": "our DFT code", "known_error": "In our tests on 61 crystals, our DFT code and VASP agreed within 0.05 eV on a centre and 1 point on a share nine times in ten, but another choice of orbitals often changes a share by 10 to 60% of itself, and typically moves a centre by 0.1 eV, or by 0.3 for an early metal's d and 0.7 for a metal's p."}, "notes": ["Our DFT code projects the states on free atoms' orbitals, made orthogonal by Löwdin's method, and our own script averages over energy, so counts and shares are approximate.", "A shell's centre is the mean energy of the middle 80% of its filled states, over all its element's atoms, and its marks are the means around their 10% and 90% points. Its count includes its share of the bonds, so a formally empty shell has one too.", "In our tests against measurement (in arXiv:1505.05245 and arXiv:2007.11150), r²SCAN put the d states of Zn and Cd 1.6 to 3.2 eV too high.", "Energies are from the Fermi level, and states are counted down to −12 eV, or −17 for Zn 3d. A shell may have gaps between its marks, so its centre is a mean and needn't be a level. Weight in a distant band can pull a mark far out, and the centre too.", "Densities of states are of both spins, and are converged to about 5%, except beside narrow peaks and in dips. Those at the Fermi level are averaged over about 0.1 eV, so beside a steep edge they take in its tail.", "The rest of the states lies in shells that aren't named, such as most elements' outer s, or in no orbital, as between the atoms. Most metals' empty p shells aren't projected on, so their neighbours' counts and shares take in part of that weight.", "These states are calculated without spin–orbit coupling, which would split Pt 5d.", "The remaining notes are on the crystal's structure and ground state.", "r²SCAN can give a metal moments that are too large, or that the real one lacks, and can choose the wrong order."], "values": {"filled_shells": {"Mn 3d": {"electrons_per_atom": 5.5, "centre_eV": -2.86, "lower_mark_eV": -5.2, "upper_mark_eV": -0.9}, "Pt 5d": {"electrons_per_atom": 9.0, "centre_eV": -3.45, "lower_mark_eV": -6.0, "upper_mark_eV": -1.0}, "Zn 3d": {"electrons_per_atom": 10.0, "centre_eV": -7.15, "lower_mark_eV": -7.5, "upper_mark_eV": -5.8}}, "states_at_the_fermi_level_per_eV_per_atom": 0.75, "mean_states_per_eV_per_atom_in_ranges_from_the_fermi_level": {"−1.5 to 0 eV": 1.04, "−0.3 to 0 eV": 0.68, "0 to 0.3 eV": 0.72, "0 to 1.5 eV": 0.34}, "shares_at_the_fermi_level_percent": {"Pt 5d": 80, "Mn 3d": 6, "the rest": 14}, "states_at_the_fermi_level_per_eV_per_atom_of_its_element": {"Mn 3d": 0.23, "Pt 5d": 0.8, "Zn 3d": 0.012}}, "structure": {"cell": {"a": 3.908, "c": 19.509}, "sites": [["Mn", "2g", 0, 0, 0.1989], ["Mn", "2g", 0, 0, 0.3999], ["Pt", "1c", 0.5, 0.5, 0], ["Pt", "2e", 0, 0.5, 0.5], ["Pt", "2h", 0.5, 0.5, 0.1994], ["Pt", "2h", 0.5, 0.5, 0.3998], ["Pt", "4i", 0, 0.5, 0.0994], ["Pt", "4i", 0, 0.5, 0.2996], ["Zn", "1a", 0, 0, 0]], "relaxed_in": "r²SCAN", "starting_structure": "a guess, made by putting other elements into another crystal's structure, and relaxing or resizing it with learned potentials"}, "ground_state": {"method": "r²SCAN", "program": "our DFT code", "energy_above_hull_meV_per_atom": 0, "magnetic_order": "ferromagnetic"}, "notes_on_the_results": {"notes": ["Within 1.5 eV of the Fermi level the density of states, per eV and atom and averaged over about 0.1 eV, is highest (1.44) at −0.85 eV. Within 1.5 eV of the Fermi level it is lowest (0.12) at +1.30 eV."]}, "run_times": {"this_property": ["Our DFT code, r²SCAN single point with density of states (20 atoms, 243 k-points, 1,156-point k-mesh for the density of states, spin-polarised): 81 s on 16 vCPUs (AMD EPYC)."]}}